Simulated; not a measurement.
{"formula": "P2Se", "space_group": "Cm", "property": "relaxed structure and formation energy", "method": {"name": "r²SCAN+rVV10", "program": "dft", "known_error": "On crystals of molecules or chains in our tests, it missed measured formation enthalpies by 0.07 eV per atom and volumes by 3% on average. Its competing phases and elements may have used any of our builds. Put on one zero, their energies agreed within 0.13 meV per atom in nine of ten, but about one magnetic run in fifty ended in another state."}, "notes": ["A learned potential took the relaxation's first steps, and DFT finished it. No distortion of lower symmetry was looked for, except any that an order of spins or orbitals brings, so the crystal may be unstable against one.", "The hull is built from a list of measured and predicted phases of these elements, in the same method. Most of those were relaxed by a learned potential and then loosely by DFT, which in a few left the potential's cell as it was.", "A label such as P1 counts that element's sites, in the structure's order.", "Our list of phases has no other structure of this formula, so none was compared."], "caution": "Some of these results are doubtful; see the notes after them.", "structure": {"cell": {"a": 10.537, "b": 3.329, "c": 8.79, "beta": 103.4}, "sites": [["P", "2a", 0, 0, 0], ["P", "2a", 0.1804, 0, 0.9055], ["P", "2a", 0.4257, 0, 0.6462], ["P", "2a", 0.6436, 0, 0.7319], ["Se", "2a", 0.5679, 0, 0.1811], ["Se", "2a", 0.9184, 0, 0.4642]], "relaxed_in": "r²SCAN+rVV10", "before_relaxation": {"source": "a calculated one from the Alexandria database", "space_group": "Cm", "cell": {"a": 11.212, "b": 3.343, "c": 9.373, "beta": 101.92}, "sites": [["P", "2a", 0, 0, 0], ["P", "2a", 0.1642, 0, 0.8962], ["P", "2a", 0.4244, 0, 0.6536], ["P", "2a", 0.6283, 0, 0.7335], ["Se", "2a", 0.5705, 0, 0.1673], ["Se", "2a", 0.9222, 0, 0.4822]]}}, "values": {"formation_energy_eV_per_atom": 0.021, "energy_above_hull_meV_per_atom": 76, "cohesive_energy_eV_per_atom": 3.24, "band_gap_eV": 0.53, "gap_is_direct": false, "least_direct_gap_eV": 1.11, "density_g_per_cm3": 3.12, "volume_Å3_per_atom": 24.99, "magnetic_order": "none", "dimensions_of_bonding": 1, "is_polar": true, "nearest_neighbours_Å": {"P–P": 2.23, "P–Se": 2.3}, "neighbours": {"P1": "1 P at 2.24 Å and 2 Se at 2.30 Å", "P2": "3 P (2 at 2.23 and 1 at 2.24 Å)", "P3": "1 P at 2.24 Å and 2 Se at 2.30 Å", "P4": "3 P (2 at 2.23 and 1 at 2.24 Å)", "Se1": "2 P at 2.30 Å (93° apart)", "Se2": "2 P at 2.30 Å (93° apart)"}, "lowest_mixture_of_other_formulas": [{"formula": "PSe", "space_group": "P2_1/c", "share_of_atoms": 0.667, "formation_energy_eV_per_atom": -0.082, "structure_is_from": "the Materials Project"}, {"formula": "P", "share_of_atoms": 0.333}], "energy_above_that_mixture_meV_per_atom": 76}, "notes_on_the_results": {"notes": ["With a gap as narrow as this crystal's, r²SCAN+rVV10 can put the wrong valley lowest, as it does in Ge.", "The strongest bonds, judged by their lengths, form chains, and the shortest contact between those is P–P at 3.63 Å.", "The formation energy is relative to black P (measured enthalpies usually start from red P or else from white P, which lies higher) and trigonal Se.", "No moments survive from a start with parallel spins.", "The band gap is indirect, from the zone-boundary point k = (1, 0, 0) to a point near k = (0, 0.38, 0). The least direct gap lies at the zone-boundary point k = (1, 0, 0). Here k is in the reciprocal axes of the conventional cell.", "At its size, the gap in r²SCAN+rVV10 is typically 20 to 40% too narrow, by our tests, and can be under half the real one."]}, "run_times": {"relaxation_and_ground_state": ["The learned potential PET-MAD, first guess at the structure, which DFT may not use (6 atoms): 15 s on 4 vCPUs (AMD EPYC).", "r²SCAN+rVV10 single point (6 atoms, 81 k-points, spin-polarised): 11 s on 4 vCPUs (AMD EPYC).", "r²SCAN+rVV10 relaxation (6 atoms, 81 k-points, 11 steps): 22 s on 4 vCPUs (AMD EPYC).", "r²SCAN+rVV10 relaxation, 2 runs (6 atoms): 8 s (288 k-points, 2 steps) and 26 s (144 k-points, 5 steps) on 16 vCPUs (AMD EPYC).", "r²SCAN+rVV10 single point with band energies (6 atoms, 150 k-points, bands at 237 k-points): 12 s on 16 vCPUs (AMD EPYC).", "r²SCAN+rVV10 single point with band energies, 2 runs (6 atoms, 150 k-points): 9 s (bands at 10 k-points) and 11 s (bands at 33 k-points) on 4 vCPUs (AMD EPYC).", "Together these used 17 vCPU-minutes."]}}